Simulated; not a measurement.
{"formula": "FeF2", "space_group": "P4_2/mnm", "property": "relaxed structure and ground state", "method": {"name": "r²SCAN", "program": "VASP 6.6.1", "in_general": "The crystal is relaxed with density functional theory in VASP, a plane-wave PAW code, using r²SCAN, a meta-GGA functional, with spin. DFT starts from a learned potential's guess (PET-MAD or PET-OMat) where that lies near the starting structure, and from the starting structure too where the guess goes far. A few collinear magnetic orders are tried wherever a moment survives, and the relaxation keeps the starting symmetry unless such an order lowers it. All this is at 0 K, for perfectly ordered crystals, without zero-point energy, spin–orbit coupling, a Hubbard U or long-range dispersion forces. VASP gives the energies, forces and stresses, and our own optimiser moves the atoms and the cell, with the stress corrected for the finite cutoff."}, "values": {"volume_Å3_per_atom": 12.09, "density_g_per_cm3": 4.3, "formation_energy_eV_per_atom": -2.384, "cohesive_energy_eV_per_atom": 4.5, "band_gap_eV": 1.32, "least_direct_gap_eV": 1.32, "magnetic_order": "antiferromagnetic", "net_spin_moment_μB_per_formula_unit": 0.0, "largest_atomic_spin_moment_μB": 3.4}, "structure": {"cell": {"a": 4.661, "c": 3.339}, "sites": [["Fe", "2a", 0, 0, 0], ["F", "4f", 0.3012, 0.3012, 0]], "relaxed_in": "r²SCAN", "starting_structure": "a measured one from the Crystallography Open Database", "before_relaxation": {"space_group": "P4_2/mnm", "cell": {"a": 4.695, "c": 3.31}, "sites": [["Fe", "2a", 0, 0, 0], ["F", "4f", 0.301, 0.301, 0]]}}, "measured": ["Measured at an unlisted temperature: a = 4.695 Å and c = 3.310 Å (Baur and Khan, Acta Crystallographica B, 1971; COD 9007536). The relaxed volume is 0.6% smaller. In the measured cell, the relaxed fractional coordinates put every atom within 0.01 Å of its measured place."], "notes_on_the_results": {"notes": ["Relaxed FeF₂: space group P4_2/mnm, 6 atoms in the primitive cell, 12.09 Å³ per atom, 4.30 g/cm³", "Neighbours: Fe has 6 F (2 at 1.99 and 4 at 2.12 Å) [FeF₆ octahedron, angles 76 to 104°]. F has 3 Fe (1 at 1.99 and 2 at 2.12 Å). The shortest Fe–Fe distance is 3.34 Å.", "Formation energy: −2.384 eV per atom, from ferromagnetic bcc Fe (space group Im-3m) and F₂ molecules.", "Cohesive energy: 4.50 eV per atom, from free atoms. The elements' own are Fe 4.66, F 0.84. These all leave out spin–orbit coupling, which usually lowers a free atom's energy more than a bound one's, and so would probably lower the crystal's cohesive energy by up to about 0.02 eV per atom.", "Magnetism: antiferromagnetic, with no net moment. Spins are parallel out to 3.34 Å, and opposed in all of the Fe–Fe pairs at 3.69 Å and in none at 4.66 Å. The spins form alternating (100) layers, 2.3 Å apart. The moments within atomic spheres, whose radii are about 0.4 of each atom's shortest bond and so grow with it, are Fe ±3.40 μB.", "This is the lowest state found from nine collinear starts. On the structure relaxed from parallel spins, rougher runs with fewer k-points give the states these energies in meV per Fe, by the share of Fe–Fe pairs that are opposed: this order (none at 3.34 Å, all at 3.69 Å and none at 4.66 Å), −33; none at 3.34 Å, half at 3.69 Å and half at 4.66 Å, −17.4; half at 3.34 Å, half at 3.69 Å and half at 4.66 Å, −15.1; all at 3.34 Å, half at 3.69 Å and all at 4.66 Å, −14.6; parallel, 0. With the full k-points, and relaxed only where that promised a gain, this state lies 33 meV per Fe below parallel spins. This order promised next to none, so its structure is the one to which the parallel start relaxed. The list leaves out further states, from −14.0 up.", "Band gap (r²SCAN): 1.32 eV, direct, at A. The valence bands are as high at a point near k = (0.48, 0.48, 0.38), to within 0.01 eV. The conduction bands are as low at a point near k = (0.36, 0.36, 0.5), to within 0.01 eV. Here k is in the reciprocal axes of the conventional cell."]}, "run_times": {"this_calculation": ["VASP, r²SCAN single point, 14 runs: from 23 s (6 atoms, 54 k-points, light settings) to 9.9 min (24 atoms, 16 k-points, spin-polarised, light settings) on 4 vCPUs (AMD EPYC), summing to 28 min.", "The learned potential PET-OMat, finite-difference Hessian to precondition DFT's relaxation (6 atoms): 9 s on 4 vCPUs (AMD EPYC).", "VASP, r²SCAN relaxation (6 atoms, 72 k-points, spin-polarised, 2 steps): 99 s on 4 vCPUs (AMD EPYC).", "VASP, r²SCAN single point with band energies (6 atoms, 300 k-points, bands at 180 k-points, spin-polarised): 4.1 min on 16 vCPUs (Intel Xeon).", "Together these used 3.1 vCPU-hours."]}}